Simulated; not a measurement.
{"formula": "SnS2", "space_group": "R-3m", "property": "point defect", "of": {"defect": "interstitial Sn"}, "method": {"name": "HSE06 supercell at one k-point, with the atoms held where r²SCAN+rVV10 left them after a search in PBEsol, and corrected for its size", "program": "VASP 6.6.1, with our DFT code for the band gap and the permittivities, and pydefect 0.10.1 for the correction", "known_error": "This sort of defect wasn't checked systematically, but donors' levels deeper than 0.1 eV were 0.3 eV from measured ones on average, and anion vacancies' 0.5 eV."}, "notes": ["Charges from +4 to 0 were calculated, in a supercell of 63 atoms whose images lie 9.7 Å apart. There, at one mean-value k-point, away from Γ, VASP relaxed 22 defect structures with PBEsol, and then, with r²SCAN+rVV10, the best at each charge that the defect held. A relaxation stops, often at its first step in the second functional, once it is predicted to gain under 4 meV more in the first or 8 meV in the second, and that gain is counted. One that runs out of steps may have up to 50 meV left. The size correction (after Kumagai and Oba) uses a static permittivity of 5.6 to 16.9 by axis.", "VASP then ran HSE06 on four of the defect's structures and on the perfect cell, with the atoms held. Those are the states that were stable in r²SCAN or might become so, and the hybrid hasn't tested any other charge. The valence-band top is the perfect cell's highest level, moved by r²SCAN's step from its k-point to the true top, and the gap of 2.3 eV is HSE06's by our DFT code. These values leave out spin–orbit coupling, which hardly changes the ground state's gap.", "Only its likeliest places were calculated, so a lower one may have been missed. Only the nearest neighbours are listed, so longer bonds may be left out.", "The remaining notes are on the crystal's structure and ground state.", "The gap in r²SCAN+rVV10 is typically 20 to 30% too narrow, by our tests."], "caution": "Some of these results are doubtful; see the notes after them.", "values": {"host_band_gap_eV": 2.27, "stable_charges": null, "transition_levels": [{"charges": "+4/+2", "above_valence_band_eV": 1.48, "below_conduction_band_eV": 0.78}, {"charges": "+2/+1", "above_valence_band_eV": null, "below_conduction_band_eV": null}, {"charges": "+1/0", "above_valence_band_eV": null, "below_conduction_band_eV": null}]}, "structure": {"cell": {"a": 3.661, "c": 53.699}, "sites": [["Sn", "3a", 0, 0, 0], ["Sn", "6c", 0, 0, 0.4445], ["S", "6c", 0, 0, 0.1385], ["S", "6c", 0, 0, 0.2494], ["S", "6c", 0, 0, 0.3606]], "relaxed_in": "r²SCAN+rVV10", "starting_structure": "a calculated one from the Materials Cloud three-dimensional crystals database, as copied in the data set Massive Atomic Diversity"}, "ground_state": {"method": "r²SCAN+rVV10", "program": "our DFT code", "energy_above_hull_meV_per_atom": 0, "magnetic_order": "none"}, "notes_on_the_results": {"notes": ["As the Fermi level rises through the gap, the defect's charge seems to go from +4 to +2, then +1, then 0. (+4/+2) lies 1.48 eV above the valence-band top and 0.78 eV below the conduction-band bottom. It takes more than one electron at once (negative U), and there the charge +3 lies 0.17 eV higher. (+2/+1) isn't settled: at a charge of +1, its electron might trap itself in so polar a crystal, and no distortion that would trap it was calculated. (+1/0) isn't settled: at a charge of +1, its electron might trap itself in so polar a crystal, and no distortion that would trap it was calculated. It isn't known whether the defect can turn negative.", "Counting from the valence-band top, the study from r²SCAN+rVV10's energies, in the same gap, has (+4/+2) at 1.60 eV; (+2/+1) not settled; (+1/0) not settled. Not all of that study's levels are settled.", "At a charge of +2, it has 6 S at 2.72 to 2.78 Å. At a charge of +4, it has 6 S at 2.57 to 2.61 Å.", "At a charge of +2 at least one starting structure didn't settle, or rearranged the whole cell, and is left out. Not every starting structure settled in the search for a distortion that traps an electron at a charge of +4, so a lower state at a charge of +3 may have been missed.", "These further numbers aren't settled. By HSE06's own states, at +4, +3, +2 and +1, (+2/+1) lies 0.13 eV inside the conduction band. The energy of so spread an electron depends on the cell. At its one k-point, the perfect crystal's lowest empty level lies 0.28 eV above the conduction-band bottom, and the electron gains up to 0.09 eV by exchange with itself."]}, "run_times": {"this_property": ["Our DFT code, r²SCAN single point, 2 runs (9 atoms): 4 s (49 k-points) and 8 s (200 k-points) on 4 vCPUs (AMD EPYC).", "Our DFT code, r²SCAN single point with band energies, 3 runs (9 atoms): from 6 s (49 k-points, bands at 28 k-points) to 8 s (49 k-points, bands at 39 k-points) on 4 vCPUs (AMD EPYC), summing to 21 s.", "Our DFT code, HSE06 single point with band energies (9 atoms, 49 k-points, bands at 2 k-points): 26 s on 16 vCPUs (AMD EPYC).", "Our DFT code, r²SCAN DFPT Γ-point phonons, permittivity and Born charges with their ground state (9 atoms, 100 k-points, further k-points of its own for the field's response): 23 s on 16 vCPUs (AMD EPYC).", "pydefect, finite-size charge corrections, 23 runs: 2 to 5 s each on 4 vCPUs, summing to 80 s.", "Its runs, timed or not, include those on the perfect crystal, and the semilocal search for the defect's structures."]}}